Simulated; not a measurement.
{"formula": "Cu2Au4Zn3", "space_group": "C2/m", "property": "relaxed structure and formation energy", "method": {"name": "r²SCAN", "program": "our DFT code", "known_error": "On alloys and other crystals with few anions or none in our tests, it missed measured formation enthalpies by 0.05 eV per atom and volumes by 1.5% on average. Its competing phases and elements may have used any of our builds. Put on one zero, their energies agreed within 0.13 meV per atom in nine of ten, but about one magnetic run in fifty ended in another state."}, "notes": ["A learned potential took the relaxation's first steps, and DFT finished it. No distortion of lower symmetry was looked for, except any that an order of spins or orbitals brings, so the crystal may be unstable against one.", "The values with spin–orbit coupling rest on a further run, with no atom moved. All the others leave it out. In our tests on six compounds, our DFT code and VASP differed by 0.01 eV per atom on average in the coupling's effect on the formation energy.", "The hull is built from a list of measured and predicted phases of these elements, in the same method. Most of those were relaxed by a learned potential and then loosely by DFT, which in a few left the potential's cell as it was.", "In our tests the cohesive energies of 22 transition metals missed by 0.4 eV per atom on average, and a compound carries its elements' errors in proportion.", "The states at the Fermi level are averaged over about 0.1 eV.", "A label such as Au1 counts that element's sites, in the structure's order.", "The formation energy is relative to fcc Cu, fcc Au and hcp Zn.", "Our list of phases has no other structure of this formula, so none was compared."], "values": {"formation_energy_eV_per_atom": -0.157, "energy_above_hull_meV_per_atom": 15, "cohesive_energy_eV_per_atom": 3.03, "band_gap_eV": 0.0, "states_at_fermi_level_per_eV_per_atom": 0.27, "unenhanced_sommerfeld_coefficient_mJ_per_K2_per_mol_of_atoms": 0.64, "density_g_per_cm3": 13.71, "volume_Å3_per_atom": 14.96, "magnetic_order": "none", "formation_energy_with_spin_orbit_eV_per_atom": -0.171, "band_gap_with_spin_orbit_eV": 0.0, "states_at_fermi_level_with_spin_orbit_per_eV_per_atom": 0.27, "dimensions_of_bonding": 3, "is_polar": false, "nearest_neighbours_Å": {"Au–Zn": 2.63, "Cu–Au": 2.68}, "neighbours": {"Cu": "7 Au at 2.68 to 2.86 Å and 5 Zn (2 at 2.73, 1 at 2.79 and 2 at 2.84 Å) [cuboctahedron]", "Au1": "6 Zn at 2.63 to 2.83 Å, 3 Cu (2 at 2.68 and 1 at 2.86 Å) and 3 Au (2 at 2.84 and 1 at 2.88 Å) [cuboctahedron]", "Au2": "4 Cu (2 at 2.72, 1 at 2.78 and 1 at 2.85 Å), 4 Zn (2 at 2.73, 1 at 2.74 and 1 at 2.81 Å) and 4 Au (2 at 2.81 and 2 at 2.84 Å) [cuboctahedron]", "Zn1": "8 Au (6 at 2.73 and 2 at 2.81 Å) and 4 Cu at 2.84 Å [cuboctahedron]", "Zn2": "6 Au at 2.63 to 2.83 Å, 3 Zn (1 at 2.70 and 2 at 2.82 Å) and 3 Cu (2 at 2.73 and 1 at 2.79 Å) [cuboctahedron]"}, "shortest_distances_of_other_pairs_Å": {"Cu–Cu": 3.9}, "lowest_mixture_of_other_formulas": [{"formula": "CuAu2Zn", "space_group": "Fm-3m", "share_of_atoms": 0.444, "formation_energy_eV_per_atom": -0.153, "structure_is_from": "the Materials Project"}, {"formula": "AuZn", "space_group": "P2_13", "share_of_atoms": 0.333, "formation_energy_eV_per_atom": -0.232, "structure_is_by_analogy": true}, {"formula": "Cu2AuZn", "space_group": "P4/mmm", "share_of_atoms": 0.222, "formation_energy_eV_per_atom": -0.124, "structure_is_from": "Alexandria"}], "energy_above_that_mixture_meV_per_atom": 15}, "structure": {"cell": {"a": 8.719, "b": 3.899, "c": 8.297, "beta": 107.35}, "sites": [["Cu", "4i", 0.3207, 0, 0.7729], ["Au", "4i", 0.0227, 0, 0.335], ["Au", "4i", 0.3372, 0, 0.1123], ["Zn", "2a", 0, 0, 0], ["Zn", "4i", 0.3382, 0, 0.4424]], "relaxed_in": "r²SCAN", "before_relaxation": {"source": "a calculated one from the Alexandria database", "space_group": "C2/m", "cell": {"a": 8.689, "b": 3.973, "c": 8.467, "beta": 106.25}, "sites": [["Cu", "4i", 0.3216, 0, 0.7735], ["Au", "4i", 0.0205, 0, 0.3349], ["Au", "4i", 0.3376, 0, 0.1115], ["Zn", "2a", 0, 0, 0], ["Zn", "4i", 0.3384, 0, 0.4415]]}}, "notes_on_the_results": {"notes": ["The AuZn in the mixture lies 10 meV per atom below a measured form, which is in space group Pm-3m (COD 1510322).", "No lower state came from starting with parallel spins."]}, "run_times": {"relaxation_and_ground_state": ["The learned potential PET-MAD, first guess at the structure, which DFT may not use (9 atoms): 13 s on 4 vCPUs (Intel Xeon).", "Our DFT code, r²SCAN single point, 4 runs (9 atoms): from 11 s (72 k-points, spin-polarised) to 24 s (240 k-points, spin-polarised, light settings) on 4 vCPUs, summing to 74 s.", "Our DFT code, r²SCAN single point (9 atoms, 675 k-points): 11 s on 16 vCPUs (AMD EPYC).", "Our DFT code, r²SCAN relaxation, 2 runs (9 atoms, 6 steps): 20 s (300 k-points) and 27 s (675 k-points) on 16 vCPUs (Intel Xeon).", "Our DFT code, r²SCAN single point with band energies (9 atoms, 320 k-points, bands at 432 k-points): 21 s on 16 vCPUs (Intel Xeon).", "Our DFT code, r²SCAN single point with density of states (9 atoms, 144 k-points, 1,152-point k-mesh for the density of states): 15 s on 16 vCPUs (Intel Xeon).", "Our DFT code, r²SCAN+SOC single point with density of states (9 atoms, 144 k-points, 1,152-point k-mesh for the density of states): 87 s on 16 vCPUs (Intel Xeon).", "Together these used 54 vCPU-minutes."]}}